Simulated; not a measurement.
{"series": "A molecule breaks one of a surface atom's bonds (the etchant: HCl; the proton's relay: none; the surface: Si₀.₅Ge₀.₅(100)-(2×1), with one Cl on each dimer atom; the site: 1; the atom's end groups at first: Cl; the kind of bond: one to the solid; the earlier steps' gas: Cl₂)", "what_changes": "the number of earlier steps on that atom, and where an atom has unlike bonds the one that breaks", "about": "These values are gathered from the members' own records, and the series may have further members that aren't given here. A pair of members is compared in the methods that have both. The methods disagree on it if two put it in opposite orders, each by more than any stated margin, and it's otherwise too close to tell if one is within that margin. Signs are counted likewise. A percentage is null where the mean size is within the margin. Agreement between methods doesn't show that they're right.", "quantities": [{"quantity": "the barrier from the lowest earlier minimum on the surface to the saddle, in eV", "methods_and_checks": [{"for": ["0, (*Ge)(*GeCl)(*Si)SiCl, bond to *Ge (a back bond)", "0, (*Ge)(*GeCl)(*Si)SiCl, bond to *GeCl (a dimer bond)", "0, (*Ge)(*GeCl)(*Si)SiCl, bond to *Si (a back bond)", "1, (*Ge)(*Si)SiCl₂, bond to *Ge (a back bond)"], "about": "Plane-wave PAW DFT on slabs in the DFT code, with no zero-point terms. A learned potential proposed the structures, r²SCAN+rVV10 converged them, and any other method is a single point on those. Where 17 saddles from the same search were set against experiments, mostly for small molecules on silicon and metals, r²SCAN+rVV10's energy from the gas was off by 0.38 eV on average (70% of their mean size), and too low in 16. Against seven measured activation energies of eliminations from silanes, halodisilanes and germanes in the gas, r²SCAN+rVV10 with zero-point terms was off by 0.18 eV on average (8%), and missed our mark on the changes between like reactions (0.28 eV off, or about 100% of their mean size). On those molecules ωB97M-V (7%) and CCSD(T) (5%) met our marks. The highest step of one atom's removal didn't predict the measured activation energies of eight whole etches of Si and SiO₂, and missed our mark. Three of those, all by halogens or their atoms, had a stage for which no path to a stable product was found, and the other five were off by 0.8 eV on average (about 80%). RPBE has no dispersion term, so can put a state that dispersion binds, as it does a large adsorbed molecule, far too high. The methods' agreement is therefore also counted without it."}, {"for": ["1, (*Ge)(*Si)SiCl₂, bond to *Si (a back bond)", "2, (*Si)SiCl₃, bond to *Si (a back bond)"], "about": "Plane-wave PAW DFT on slabs in the DFT code, with no zero-point terms. A learned potential proposed the structures, r²SCAN+rVV10 converged them, and any other method is a single point on those. Where 17 saddles from the same search were set against experiments, mostly for small molecules on silicon and metals, r²SCAN+rVV10's energy from the gas was off by 0.38 eV on average (70% of their mean size), and too low in 16. Against seven measured activation energies of eliminations from silanes, halodisilanes and germanes in the gas, r²SCAN+rVV10 with zero-point terms was off by 0.18 eV on average (8%), and missed our mark on the changes between like reactions (0.28 eV off, or about 100% of their mean size). On those molecules ωB97M-V (7%) and CCSD(T) (5%) met our marks. The highest step of one atom's removal didn't predict the measured activation energies of eight whole etches of Si and SiO₂, and missed our mark. Three of those, all by halogens or their atoms, had a stage for which no path to a stable product was found, and the other five were off by 0.8 eV on average (about 80%). RPBE has no dispersion term, so can put a state that dispersion binds, as it does a large adsorbed molecule, far too high. The methods' agreement is therefore also counted without it. A value “on a cluster” is a hybrid's on the slab, corrected to the named method on a cluster that is cut from it, and so isn't independent of that hybrid's."}], "members": [{"member": "0, (*Ge)(*GeCl)(*Si)SiCl, bond to *Ge (a back bond)", "note": "Its own record lists a doubt.", "r²SCAN+rVV10": 1.62, "HSE06-D3(BJ)": 1.69, "rev-vdW-DF2": 1.51, "RPBE": 2.17, "ωB97M-V": 1.8}, {"member": "0, (*Ge)(*GeCl)(*Si)SiCl, bond to *GeCl (a dimer bond)", "note": "Its own record lists a doubt.", "r²SCAN+rVV10": 1.68, "HSE06-D3(BJ)": 1.75, "rev-vdW-DF2": 1.57, "RPBE": 2.18, "ωB97M-V": 1.85}, {"member": "0, (*Ge)(*GeCl)(*Si)SiCl, bond to *Si (a back bond)", "note": "Its own record lists a doubt.", "r²SCAN+rVV10": 1.63, "HSE06-D3(BJ)": 1.71, "rev-vdW-DF2": 1.53, "RPBE": 2.19, "ωB97M-V": 1.8}, {"member": "1, (*Ge)(*Si)SiCl₂, bond to *Ge (a back bond)", "note": "Its own record lists a doubt. Its layer is crowded, and the value includes that strain or its relief. A proton is held on the way by the surface's own Cl, so the surface helps this path as a base or a relay would. ", "r²SCAN+rVV10": 1.5, "HSE06-D3(BJ)": 1.55, "rev-vdW-DF2": 1.44, "RPBE": 1.92, "ωB97M-V": 1.44}, {"member": "1, (*Ge)(*Si)SiCl₂, bond to *Si (a back bond)", "note": "Its own record lists a doubt. Its layer is crowded, and the value includes that strain or its relief. A proton is held on the way by the surface's own Cl, so the surface helps this path as a base or a relay would. ", "r²SCAN+rVV10": 1.34, "CCSD(T) on a cluster": 1.55, "HSE06-D3(BJ)": 1.38, "rev-vdW-DF2": 1.36, "RPBE": 1.83, "ωB97M-V on a cluster": 1.43}, {"member": "2, (*Si)SiCl₃, bond to *Si (a back bond)", "note": "Only a later part of the step has a saddle. Earlier steps left its group in a pit, and the value includes the relief of any strain there. Its layer is crowded, and the value includes that strain or its relief."}], "agreement": {"margin": 0.03, "all methods but RPBE and CCSD(T) on a cluster and ωB97M-V on a cluster": {"on_each_member's_sign": {"agree": 5, "disagree": 0}, "on_each_pair's_order": {"agree": 9, "disagree": 0, "too_close_to_tell": 1}}, "all methods": {"on_each_member's_sign": {"agree": 5, "disagree": 0}, "on_each_pair's_order": {"agree": 7, "disagree": 0, "too_close_to_tell": 3}}, "HSE06-D3(BJ) against r²SCAN+rVV10": {"on_each_member's_sign": {"agree": 5, "disagree": 0}, "on_each_pair's_order": {"agree": 9, "disagree": 0, "too_close_to_tell": 1}, "mean_difference": 0.062, "mean_absolute_difference_as_percent_of_the_mean_size": 4.0, "mean_absolute_difference_in_changes_between_members_as_percent_of_their_mean_size": 12.3}, "rev-vdW-DF2 against r²SCAN+rVV10": {"on_each_member's_sign": {"agree": 5, "disagree": 0}, "on_each_pair's_order": {"agree": 9, "disagree": 0, "too_close_to_tell": 1}, "mean_difference": -0.072, "mean_absolute_difference_as_percent_of_the_mean_size": 5.1, "mean_absolute_difference_in_changes_between_members_as_percent_of_their_mean_size": 38.3}, "ωB97M-V against r²SCAN+rVV10": {"on_each_member's_sign": {"agree": 4, "disagree": 0}, "on_each_pair's_order": {"agree": 5, "disagree": 0, "too_close_to_tell": 1}, "mean_difference": 0.115, "mean_absolute_difference_as_percent_of_the_mean_size": 9.0, "mean_absolute_difference_in_changes_between_members_as_percent_of_their_mean_size": 130.9}, "RPBE against r²SCAN+rVV10": {"on_each_member's_sign": {"agree": 5, "disagree": 0}, "on_each_pair's_order": {"agree": 7, "disagree": 0, "too_close_to_tell": 3}, "mean_difference": 0.504, "mean_absolute_difference_as_percent_of_the_mean_size": 32.4, "mean_absolute_difference_in_changes_between_members_as_percent_of_their_mean_size": 42.0}}}, {"quantity": "the largest rise on the whole way from the reactants to the products, any desorption included, in eV", "methods_and_checks": [{"for": ["0, (*Ge)(*GeCl)(*Si)SiCl, bond to *Ge (a back bond)", "0, (*Ge)(*GeCl)(*Si)SiCl, bond to *GeCl (a dimer bond)", "0, (*Ge)(*GeCl)(*Si)SiCl, bond to *Si (a back bond)", "1, (*Ge)(*Si)SiCl₂, bond to *Ge (a back bond)"], "about": "Plane-wave PAW DFT on slabs in the DFT code, with no zero-point terms. A learned potential proposed the structures, r²SCAN+rVV10 converged them, and any other method is a single point on those. Where 17 saddles from the same search were set against experiments, mostly for small molecules on silicon and metals, r²SCAN+rVV10's energy from the gas was off by 0.38 eV on average (70% of their mean size), and too low in 16. Against seven measured activation energies of eliminations from silanes, halodisilanes and germanes in the gas, r²SCAN+rVV10 with zero-point terms was off by 0.18 eV on average (8%), and missed our mark on the changes between like reactions (0.28 eV off, or about 100% of their mean size). On those molecules ωB97M-V (7%) and CCSD(T) (5%) met our marks. The highest step of one atom's removal didn't predict the measured activation energies of eight whole etches of Si and SiO₂, and missed our mark. Three of those, all by halogens or their atoms, had a stage for which no path to a stable product was found, and the other five were off by 0.8 eV on average (about 80%). RPBE has no dispersion term, so can put a state that dispersion binds, as it does a large adsorbed molecule, far too high. The methods' agreement is therefore also counted without it."}, {"for": ["1, (*Ge)(*Si)SiCl₂, bond to *Si (a back bond)", "2, (*Si)SiCl₃, bond to *Si (a back bond)"], "about": "Plane-wave PAW DFT on slabs in the DFT code, with no zero-point terms. A learned potential proposed the structures, r²SCAN+rVV10 converged them, and any other method is a single point on those. Where 17 saddles from the same search were set against experiments, mostly for small molecules on silicon and metals, r²SCAN+rVV10's energy from the gas was off by 0.38 eV on average (70% of their mean size), and too low in 16. Against seven measured activation energies of eliminations from silanes, halodisilanes and germanes in the gas, r²SCAN+rVV10 with zero-point terms was off by 0.18 eV on average (8%), and missed our mark on the changes between like reactions (0.28 eV off, or about 100% of their mean size). On those molecules ωB97M-V (7%) and CCSD(T) (5%) met our marks. The highest step of one atom's removal didn't predict the measured activation energies of eight whole etches of Si and SiO₂, and missed our mark. Three of those, all by halogens or their atoms, had a stage for which no path to a stable product was found, and the other five were off by 0.8 eV on average (about 80%). RPBE has no dispersion term, so can put a state that dispersion binds, as it does a large adsorbed molecule, far too high. The methods' agreement is therefore also counted without it. A value “on a cluster” is a hybrid's on the slab, corrected to the named method on a cluster that is cut from it, and so isn't independent of that hybrid's."}], "members": [{"member": "0, (*Ge)(*GeCl)(*Si)SiCl, bond to *Ge (a back bond)", "note": "Its own record lists a doubt.", "r²SCAN+rVV10": 1.62, "HSE06-D3(BJ)": 1.69, "rev-vdW-DF2": 1.51, "RPBE": 2.22, "ωB97M-V": 1.8}, {"member": "0, (*Ge)(*GeCl)(*Si)SiCl, bond to *GeCl (a dimer bond)", "note": "Its own record lists a doubt.", "r²SCAN+rVV10": 1.68, "HSE06-D3(BJ)": 1.75, "rev-vdW-DF2": 1.57, "RPBE": 2.23, "ωB97M-V": 1.85}, {"member": "0, (*Ge)(*GeCl)(*Si)SiCl, bond to *Si (a back bond)", "note": "Its own record lists a doubt.", "r²SCAN+rVV10": 1.63, "HSE06-D3(BJ)": 1.71, "rev-vdW-DF2": 1.53, "RPBE": 2.26, "ωB97M-V": 1.8}, {"member": "1, (*Ge)(*Si)SiCl₂, bond to *Ge (a back bond)", "note": "Its own record lists a doubt. Its layer is crowded, and the value includes that strain or its relief. A proton is held on the way by the surface's own Cl, so the surface helps this path as a base or a relay would. ", "r²SCAN+rVV10": 1.5, "HSE06-D3(BJ)": 1.55, "rev-vdW-DF2": 1.44, "RPBE": 1.98, "ωB97M-V": 1.44}, {"member": "1, (*Ge)(*Si)SiCl₂, bond to *Si (a back bond)", "note": "Its own record lists a doubt. Its layer is crowded, and the value includes that strain or its relief. A proton is held on the way by the surface's own Cl, so the surface helps this path as a base or a relay would. ", "r²SCAN+rVV10": 1.34, "CCSD(T) on a cluster": 1.55, "HSE06-D3(BJ)": 1.38, "rev-vdW-DF2": 1.36, "RPBE": 1.89, "ωB97M-V on a cluster": 1.43}, {"member": "2, (*Si)SiCl₃, bond to *Si (a back bond)", "note": "Only a later part of the step has a saddle. Earlier steps left its group in a pit, and the value includes the relief of any strain there. Its layer is crowded, and the value includes that strain or its relief."}], "agreement": {"margin": 0.03, "all methods but RPBE and CCSD(T) on a cluster and ωB97M-V on a cluster": {"on_each_member's_sign": {"agree": 5, "disagree": 0}, "on_each_pair's_order": {"agree": 9, "disagree": 0, "too_close_to_tell": 1}}, "all methods": {"on_each_member's_sign": {"agree": 5, "disagree": 0}, "on_each_pair's_order": {"agree": 7, "disagree": 0, "too_close_to_tell": 3}}, "HSE06-D3(BJ) against r²SCAN+rVV10": {"on_each_member's_sign": {"agree": 5, "disagree": 0}, "on_each_pair's_order": {"agree": 9, "disagree": 0, "too_close_to_tell": 1}, "mean_difference": 0.062, "mean_absolute_difference_as_percent_of_the_mean_size": 4.0, "mean_absolute_difference_in_changes_between_members_as_percent_of_their_mean_size": 12.3}, "rev-vdW-DF2 against r²SCAN+rVV10": {"on_each_member's_sign": {"agree": 5, "disagree": 0}, "on_each_pair's_order": {"agree": 9, "disagree": 0, "too_close_to_tell": 1}, "mean_difference": -0.072, "mean_absolute_difference_as_percent_of_the_mean_size": 5.1, "mean_absolute_difference_in_changes_between_members_as_percent_of_their_mean_size": 38.3}, "ωB97M-V against r²SCAN+rVV10": {"on_each_member's_sign": {"agree": 4, "disagree": 0}, "on_each_pair's_order": {"agree": 5, "disagree": 0, "too_close_to_tell": 1}, "mean_difference": 0.115, "mean_absolute_difference_as_percent_of_the_mean_size": 9.0, "mean_absolute_difference_in_changes_between_members_as_percent_of_their_mean_size": 130.9}, "RPBE against r²SCAN+rVV10": {"on_each_member's_sign": {"agree": 5, "disagree": 0}, "on_each_pair's_order": {"agree": 7, "disagree": 0, "too_close_to_tell": 3}, "mean_difference": 0.562, "mean_absolute_difference_as_percent_of_the_mean_size": 36.2, "mean_absolute_difference_in_changes_between_members_as_percent_of_their_mean_size": 43.2}}}, {"quantity": "the saddle's energy from the gas, in eV", "methods_and_checks": [{"for": ["0, (*Ge)(*GeCl)(*Si)SiCl, bond to *Ge (a back bond)", "0, (*Ge)(*GeCl)(*Si)SiCl, bond to *GeCl (a dimer bond)", "0, (*Ge)(*GeCl)(*Si)SiCl, bond to *Si (a back bond)", "1, (*Ge)(*Si)SiCl₂, bond to *Ge (a back bond)"], "about": "Plane-wave PAW DFT on slabs in the DFT code, with no zero-point terms. A learned potential proposed the structures, r²SCAN+rVV10 converged them, and any other method is a single point on those. Where 17 saddles from the same search were set against experiments, mostly for small molecules on silicon and metals, r²SCAN+rVV10's energy from the gas was off by 0.38 eV on average (70% of their mean size), and too low in 16. Against seven measured activation energies of eliminations from silanes, halodisilanes and germanes in the gas, r²SCAN+rVV10 with zero-point terms was off by 0.18 eV on average (8%), and missed our mark on the changes between like reactions (0.28 eV off, or about 100% of their mean size). On those molecules ωB97M-V (7%) and CCSD(T) (5%) met our marks. The highest step of one atom's removal didn't predict the measured activation energies of eight whole etches of Si and SiO₂, and missed our mark. Three of those, all by halogens or their atoms, had a stage for which no path to a stable product was found, and the other five were off by 0.8 eV on average (about 80%). RPBE has no dispersion term, so can put a state that dispersion binds, as it does a large adsorbed molecule, far too high. The methods' agreement is therefore also counted without it."}, {"for": ["1, (*Ge)(*Si)SiCl₂, bond to *Si (a back bond)", "2, (*Si)SiCl₃, bond to *Si (a back bond)"], "about": "Plane-wave PAW DFT on slabs in the DFT code, with no zero-point terms. A learned potential proposed the structures, r²SCAN+rVV10 converged them, and any other method is a single point on those. Where 17 saddles from the same search were set against experiments, mostly for small molecules on silicon and metals, r²SCAN+rVV10's energy from the gas was off by 0.38 eV on average (70% of their mean size), and too low in 16. Against seven measured activation energies of eliminations from silanes, halodisilanes and germanes in the gas, r²SCAN+rVV10 with zero-point terms was off by 0.18 eV on average (8%), and missed our mark on the changes between like reactions (0.28 eV off, or about 100% of their mean size). On those molecules ωB97M-V (7%) and CCSD(T) (5%) met our marks. The highest step of one atom's removal didn't predict the measured activation energies of eight whole etches of Si and SiO₂, and missed our mark. Three of those, all by halogens or their atoms, had a stage for which no path to a stable product was found, and the other five were off by 0.8 eV on average (about 80%). RPBE has no dispersion term, so can put a state that dispersion binds, as it does a large adsorbed molecule, far too high. The methods' agreement is therefore also counted without it. A value “on a cluster” is a hybrid's on the slab, corrected to the named method on a cluster that is cut from it, and so isn't independent of that hybrid's."}], "members": [{"member": "0, (*Ge)(*GeCl)(*Si)SiCl, bond to *Ge (a back bond)", "note": "Its own record lists a doubt.", "r²SCAN+rVV10": 1.45, "HSE06-D3(BJ)": 1.51, "rev-vdW-DF2": 1.36, "RPBE": 2.22, "ωB97M-V": 1.64}, {"member": "0, (*Ge)(*GeCl)(*Si)SiCl, bond to *GeCl (a dimer bond)", "note": "Its own record lists a doubt.", "r²SCAN+rVV10": 1.51, "HSE06-D3(BJ)": 1.57, "rev-vdW-DF2": 1.42, "RPBE": 2.23, "ωB97M-V": 1.69}, {"member": "0, (*Ge)(*GeCl)(*Si)SiCl, bond to *Si (a back bond)", "note": "Its own record lists a doubt.", "r²SCAN+rVV10": 1.46, "HSE06-D3(BJ)": 1.54, "rev-vdW-DF2": 1.39, "RPBE": 2.26, "ωB97M-V": 1.64}, {"member": "1, (*Ge)(*Si)SiCl₂, bond to *Ge (a back bond)", "note": "Its own record lists a doubt. Its layer is crowded, and the value includes that strain or its relief. A proton is held on the way by the surface's own Cl, so the surface helps this path as a base or a relay would. ", "r²SCAN+rVV10": 1.31, "HSE06-D3(BJ)": 1.36, "rev-vdW-DF2": 1.28, "RPBE": 1.98, "ωB97M-V": 1.26}, {"member": "1, (*Ge)(*Si)SiCl₂, bond to *Si (a back bond)", "note": "Its own record lists a doubt. Its layer is crowded, and the value includes that strain or its relief. A proton is held on the way by the surface's own Cl, so the surface helps this path as a base or a relay would. ", "r²SCAN+rVV10": 1.17, "CCSD(T) on a cluster": 1.38, "HSE06-D3(BJ)": 1.2, "rev-vdW-DF2": 1.2, "RPBE": 1.89, "ωB97M-V on a cluster": 1.26}, {"member": "2, (*Si)SiCl₃, bond to *Si (a back bond)", "note": "Only a later part of the step has a saddle. Earlier steps left its group in a pit, and the value includes the relief of any strain there. Its layer is crowded, and the value includes that strain or its relief."}], "agreement": {"margin": 0.03, "all methods but RPBE and CCSD(T) on a cluster and ωB97M-V on a cluster": {"on_each_member's_sign": {"agree": 5, "disagree": 0}, "on_each_pair's_order": {"agree": 8, "disagree": 0, "too_close_to_tell": 2}}, "all methods": {"on_each_member's_sign": {"agree": 5, "disagree": 0}, "on_each_pair's_order": {"agree": 7, "disagree": 0, "too_close_to_tell": 3}}, "HSE06-D3(BJ) against r²SCAN+rVV10": {"on_each_member's_sign": {"agree": 5, "disagree": 0}, "on_each_pair's_order": {"agree": 8, "disagree": 0, "too_close_to_tell": 2}, "mean_difference": 0.056, "mean_absolute_difference_as_percent_of_the_mean_size": 4.1, "mean_absolute_difference_in_changes_between_members_as_percent_of_their_mean_size": 13.3}, "rev-vdW-DF2 against r²SCAN+rVV10": {"on_each_member's_sign": {"agree": 5, "disagree": 0}, "on_each_pair's_order": {"agree": 8, "disagree": 0, "too_close_to_tell": 2}, "mean_difference": -0.05, "mean_absolute_difference_as_percent_of_the_mean_size": 4.5, "mean_absolute_difference_in_changes_between_members_as_percent_of_their_mean_size": 36.1}, "ωB97M-V against r²SCAN+rVV10": {"on_each_member's_sign": {"agree": 4, "disagree": 0}, "on_each_pair's_order": {"agree": 5, "disagree": 0, "too_close_to_tell": 1}, "mean_difference": 0.125, "mean_absolute_difference_as_percent_of_the_mean_size": 10.5, "mean_absolute_difference_in_changes_between_members_as_percent_of_their_mean_size": 118.0}, "RPBE against r²SCAN+rVV10": {"on_each_member's_sign": {"agree": 5, "disagree": 0}, "on_each_pair's_order": {"agree": 7, "disagree": 0, "too_close_to_tell": 3}, "mean_difference": 0.736, "mean_absolute_difference_as_percent_of_the_mean_size": 53.3, "mean_absolute_difference_in_changes_between_members_as_percent_of_their_mean_size": 37.3}}}, {"quantity": "the adsorption energy, in eV", "methods_and_checks": [{"for": ["0, (*Ge)(*GeCl)(*Si)SiCl, bond to *Ge (a back bond)", "0, (*Ge)(*GeCl)(*Si)SiCl, bond to *GeCl (a dimer bond)", "0, (*Ge)(*GeCl)(*Si)SiCl, bond to *Si (a back bond)", "1, (*Ge)(*Si)SiCl₂, bond to *Ge (a back bond)"], "about": "Plane-wave PAW DFT on slabs in the DFT code, with no zero-point terms. A learned potential proposed the structures, r²SCAN+rVV10 converged them, and any other method is a single point on those. Where 17 saddles from the same search were set against experiments, mostly for small molecules on silicon and metals, r²SCAN+rVV10's energy from the gas was off by 0.38 eV on average (70% of their mean size), and too low in 16. Against seven measured activation energies of eliminations from silanes, halodisilanes and germanes in the gas, r²SCAN+rVV10 with zero-point terms was off by 0.18 eV on average (8%), and missed our mark on the changes between like reactions (0.28 eV off, or about 100% of their mean size). On those molecules ωB97M-V (7%) and CCSD(T) (5%) met our marks. The highest step of one atom's removal didn't predict the measured activation energies of eight whole etches of Si and SiO₂, and missed our mark. Three of those, all by halogens or their atoms, had a stage for which no path to a stable product was found, and the other five were off by 0.8 eV on average (about 80%). RPBE has no dispersion term, so can put a state that dispersion binds, as it does a large adsorbed molecule, far too high. The methods' agreement is therefore also counted without it."}, {"for": ["1, (*Ge)(*Si)SiCl₂, bond to *Si (a back bond)", "2, (*Si)SiCl₃, bond to *Si (a back bond)"], "about": "Plane-wave PAW DFT on slabs in the DFT code, with no zero-point terms. A learned potential proposed the structures, r²SCAN+rVV10 converged them, and any other method is a single point on those. Where 17 saddles from the same search were set against experiments, mostly for small molecules on silicon and metals, r²SCAN+rVV10's energy from the gas was off by 0.38 eV on average (70% of their mean size), and too low in 16. Against seven measured activation energies of eliminations from silanes, halodisilanes and germanes in the gas, r²SCAN+rVV10 with zero-point terms was off by 0.18 eV on average (8%), and missed our mark on the changes between like reactions (0.28 eV off, or about 100% of their mean size). On those molecules ωB97M-V (7%) and CCSD(T) (5%) met our marks. The highest step of one atom's removal didn't predict the measured activation energies of eight whole etches of Si and SiO₂, and missed our mark. Three of those, all by halogens or their atoms, had a stage for which no path to a stable product was found, and the other five were off by 0.8 eV on average (about 80%). RPBE has no dispersion term, so can put a state that dispersion binds, as it does a large adsorbed molecule, far too high. The methods' agreement is therefore also counted without it. A value “on a cluster” is a hybrid's on the slab, corrected to the named method on a cluster that is cut from it, and so isn't independent of that hybrid's."}], "members": [{"member": "0, (*Ge)(*GeCl)(*Si)SiCl, bond to *Ge (a back bond)", "note": "Its own record lists a doubt.", "r²SCAN+rVV10": -0.17, "HSE06-D3(BJ)": -0.17, "rev-vdW-DF2": -0.15, "RPBE": 0.06, "ωB97M-V": -0.16}, {"member": "0, (*Ge)(*GeCl)(*Si)SiCl, bond to *GeCl (a dimer bond)", "note": "Its own record lists a doubt.", "r²SCAN+rVV10": -0.16, "HSE06-D3(BJ)": -0.18, "rev-vdW-DF2": -0.15, "RPBE": 0.05, "ωB97M-V": -0.16}, {"member": "0, (*Ge)(*GeCl)(*Si)SiCl, bond to *Si (a back bond)", "note": "Its own record lists a doubt.", "r²SCAN+rVV10": -0.17, "HSE06-D3(BJ)": -0.17, "rev-vdW-DF2": -0.14, "RPBE": 0.07, "ωB97M-V": -0.16}, {"member": "1, (*Ge)(*Si)SiCl₂, bond to *Ge (a back bond)", "note": "Its own record lists a doubt. Its layer is crowded, and the value includes that strain or its relief.", "r²SCAN+rVV10": -0.18, "HSE06-D3(BJ)": -0.19, "rev-vdW-DF2": -0.16, "RPBE": 0.06, "ωB97M-V": -0.18}, {"member": "1, (*Ge)(*Si)SiCl₂, bond to *Si (a back bond)", "note": "Its own record lists a doubt. Its layer is crowded, and the value includes that strain or its relief.", "r²SCAN+rVV10": -0.17, "CCSD(T) on a cluster": -0.17, "HSE06-D3(BJ)": -0.18, "rev-vdW-DF2": -0.16, "RPBE": 0.06, "ωB97M-V on a cluster": -0.17}, {"member": "2, (*Si)SiCl₃, bond to *Si (a back bond)", "note": "Its own record lists a doubt. Its path starts with one bond already parted, for which no saddle was located. Earlier steps left its group in a pit, and the value includes the relief of any strain there. Its layer is crowded, and the value includes that strain or its relief.", "r²SCAN+rVV10": -0.21, "HSE06-D3(BJ)": -0.22, "rev-vdW-DF2": -0.2, "RPBE": 0.05, "ωB97M-V on a cluster": -0.2}], "agreement": {"margin": 0.03, "all methods but RPBE and CCSD(T) on a cluster and ωB97M-V on a cluster": {"on_each_member's_sign": {"agree": 6, "disagree": 0}, "on_each_pair's_order": {"agree": 4, "disagree": 0, "too_close_to_tell": 11}}, "all methods": {"on_each_member's_sign": {"agree": 0, "disagree": 6}, "on_each_pair's_order": {"agree": 0, "disagree": 0, "too_close_to_tell": 15}}, "HSE06-D3(BJ) against r²SCAN+rVV10": {"on_each_member's_sign": {"agree": 6, "disagree": 0}, "on_each_pair's_order": {"agree": 4, "disagree": 0, "too_close_to_tell": 11}, "mean_difference": -0.00833, "mean_absolute_difference_as_percent_of_the_mean_size": 4.7, "mean_absolute_difference_in_changes_between_members_as_percent_of_their_mean_size": null}, "rev-vdW-DF2 against r²SCAN+rVV10": {"on_each_member's_sign": {"agree": 6, "disagree": 0}, "on_each_pair's_order": {"agree": 4, "disagree": 0, "too_close_to_tell": 11}, "mean_difference": 0.0167, "mean_absolute_difference_as_percent_of_the_mean_size": 9.4, "mean_absolute_difference_in_changes_between_members_as_percent_of_their_mean_size": null}, "ωB97M-V against r²SCAN+rVV10": {"on_each_member's_sign": {"agree": 4, "disagree": 0}, "on_each_pair's_order": {"agree": 0, "disagree": 0, "too_close_to_tell": 6}, "mean_difference": 0.005, "mean_absolute_difference_as_percent_of_the_mean_size": 2.9, "mean_absolute_difference_in_changes_between_members_as_percent_of_their_mean_size": null}, "RPBE against r²SCAN+rVV10": {"on_each_member's_sign": {"agree": 0, "disagree": 6}, "on_each_pair's_order": {"agree": 0, "disagree": 0, "too_close_to_tell": 15}, "mean_difference": 0.235, "mean_absolute_difference_as_percent_of_the_mean_size": 133.0, "mean_absolute_difference_in_changes_between_members_as_percent_of_their_mean_size": null}, "ωB97M-V on a cluster against r²SCAN+rVV10": {"on_each_member's_sign": {"agree": 2, "disagree": 0}, "on_each_pair's_order": {"agree": 0, "disagree": 0, "too_close_to_tell": 1}, "mean_difference": 0.005, "mean_absolute_difference_as_percent_of_the_mean_size": 2.6, "mean_absolute_difference_in_changes_between_members_as_percent_of_their_mean_size": 25.0}}}, {"quantity": "the reaction energy, in eV", "methods_and_checks": [{"for": ["0, (*Ge)(*GeCl)(*Si)SiCl, bond to *Ge (a back bond)", "0, (*Ge)(*GeCl)(*Si)SiCl, bond to *GeCl (a dimer bond)", "0, (*Ge)(*GeCl)(*Si)SiCl, bond to *Si (a back bond)", "1, (*Ge)(*Si)SiCl₂, bond to *Ge (a back bond)"], "about": "Plane-wave PAW DFT on slabs in the DFT code, with no zero-point terms. A learned potential proposed the structures, r²SCAN+rVV10 converged them, and any other method is a single point on those. Where 17 saddles from the same search were set against experiments, mostly for small molecules on silicon and metals, r²SCAN+rVV10's energy from the gas was off by 0.38 eV on average (70% of their mean size), and too low in 16. Against seven measured activation energies of eliminations from silanes, halodisilanes and germanes in the gas, r²SCAN+rVV10 with zero-point terms was off by 0.18 eV on average (8%), and missed our mark on the changes between like reactions (0.28 eV off, or about 100% of their mean size). On those molecules ωB97M-V (7%) and CCSD(T) (5%) met our marks. The highest step of one atom's removal didn't predict the measured activation energies of eight whole etches of Si and SiO₂, and missed our mark. Three of those, all by halogens or their atoms, had a stage for which no path to a stable product was found, and the other five were off by 0.8 eV on average (about 80%). RPBE has no dispersion term, so can put a state that dispersion binds, as it does a large adsorbed molecule, far too high. The methods' agreement is therefore also counted without it."}, {"for": ["1, (*Ge)(*Si)SiCl₂, bond to *Si (a back bond)", "2, (*Si)SiCl₃, bond to *Si (a back bond)"], "about": "Plane-wave PAW DFT on slabs in the DFT code, with no zero-point terms. A learned potential proposed the structures, r²SCAN+rVV10 converged them, and any other method is a single point on those. Where 17 saddles from the same search were set against experiments, mostly for small molecules on silicon and metals, r²SCAN+rVV10's energy from the gas was off by 0.38 eV on average (70% of their mean size), and too low in 16. Against seven measured activation energies of eliminations from silanes, halodisilanes and germanes in the gas, r²SCAN+rVV10 with zero-point terms was off by 0.18 eV on average (8%), and missed our mark on the changes between like reactions (0.28 eV off, or about 100% of their mean size). On those molecules ωB97M-V (7%) and CCSD(T) (5%) met our marks. The highest step of one atom's removal didn't predict the measured activation energies of eight whole etches of Si and SiO₂, and missed our mark. Three of those, all by halogens or their atoms, had a stage for which no path to a stable product was found, and the other five were off by 0.8 eV on average (about 80%). RPBE has no dispersion term, so can put a state that dispersion binds, as it does a large adsorbed molecule, far too high. The methods' agreement is therefore also counted without it. A value “on a cluster” is a hybrid's on the slab, corrected to the named method on a cluster that is cut from it, and so isn't independent of that hybrid's."}], "members": [{"member": "0, (*Ge)(*GeCl)(*Si)SiCl, bond to *Ge (a back bond)", "note": "Its own record lists a doubt.", "r²SCAN+rVV10": 0.2, "HSE06-D3(BJ)": 0.28, "rev-vdW-DF2": 0.27, "RPBE": 1.02, "ωB97M-V": 0.14}, {"member": "0, (*Ge)(*GeCl)(*Si)SiCl, bond to *GeCl (a dimer bond)", "note": "Its own record lists a doubt. It's to the lowest product found. The path's own is -0.14 eV in r²SCAN+rVV10. ", "r²SCAN+rVV10": -0.47, "HSE06-D3(BJ)": -0.45, "rev-vdW-DF2": -0.35, "RPBE": 0.54, "ωB97M-V": -0.6}, {"member": "0, (*Ge)(*GeCl)(*Si)SiCl, bond to *Si (a back bond)", "note": "Its own record lists a doubt.", "r²SCAN+rVV10": -0.1, "HSE06-D3(BJ)": -0.02, "rev-vdW-DF2": -0.06, "RPBE": 0.69, "ωB97M-V": -0.2}, {"member": "1, (*Ge)(*Si)SiCl₂, bond to *Ge (a back bond)", "note": "Its own record lists a doubt. Its layer is crowded, and the value includes that strain or its relief.", "r²SCAN+rVV10": -0.69, "HSE06-D3(BJ)": -0.61, "rev-vdW-DF2": -0.4, "RPBE": 0.29, "ωB97M-V": -0.91}, {"member": "1, (*Ge)(*Si)SiCl₂, bond to *Si (a back bond)", "note": "Its own record lists a doubt. Its layer is crowded, and the value includes that strain or its relief.", "r²SCAN+rVV10": -1.13, "CCSD(T) on a cluster": -1.1, "HSE06-D3(BJ)": -1.05, "rev-vdW-DF2": -0.88, "RPBE": -0.23, "ωB97M-V on a cluster": -1.2}, {"member": "2, (*Si)SiCl₃, bond to *Si (a back bond)", "note": "Its own record lists a doubt. Earlier steps left its group in a pit, and the value includes the relief of any strain there. Its layer is crowded, and the value includes that strain or its relief.", "r²SCAN+rVV10": -2.8, "HSE06-D3(BJ)": -2.53, "rev-vdW-DF2": -2.56, "RPBE": -4.14, "ωB97M-V on a cluster": -2.66}], "agreement": {"margin": 0.03, "all methods but RPBE and CCSD(T) on a cluster and ωB97M-V on a cluster": {"on_each_member's_sign": {"agree": 5, "disagree": 0, "too_close_to_tell": 1}, "on_each_pair's_order": {"agree": 15, "disagree": 0}}, "all methods": {"on_each_member's_sign": {"agree": 3, "disagree": 3}, "on_each_pair's_order": {"agree": 15, "disagree": 0}}, "HSE06-D3(BJ) against r²SCAN+rVV10": {"on_each_member's_sign": {"agree": 5, "disagree": 0, "too_close_to_tell": 1}, "on_each_pair's_order": {"agree": 15, "disagree": 0}, "mean_difference": 0.102, "mean_absolute_difference_as_percent_of_the_mean_size": 11.3, "mean_absolute_difference_in_changes_between_members_as_percent_of_their_mean_size": 6.8}, "rev-vdW-DF2 against r²SCAN+rVV10": {"on_each_member's_sign": {"agree": 6, "disagree": 0}, "on_each_pair's_order": {"agree": 15, "disagree": 0}, "mean_difference": 0.168, "mean_absolute_difference_as_percent_of_the_mean_size": 18.7, "mean_absolute_difference_in_changes_between_members_as_percent_of_their_mean_size": 10.4}, "ωB97M-V against r²SCAN+rVV10": {"on_each_member's_sign": {"agree": 4, "disagree": 0}, "on_each_pair's_order": {"agree": 6, "disagree": 0}, "mean_difference": -0.128, "mean_absolute_difference_as_percent_of_the_mean_size": 34.9, "mean_absolute_difference_in_changes_between_members_as_percent_of_their_mean_size": 16.8}, "RPBE against r²SCAN+rVV10": {"on_each_member's_sign": {"agree": 3, "disagree": 3}, "on_each_pair's_order": {"agree": 15, "disagree": 0}, "mean_difference": 0.527, "mean_absolute_difference_as_percent_of_the_mean_size": 108.3, "mean_absolute_difference_in_changes_between_members_as_percent_of_their_mean_size": 67.7}, "ωB97M-V on a cluster against r²SCAN+rVV10": {"on_each_member's_sign": {"agree": 2, "disagree": 0}, "on_each_pair's_order": {"agree": 1, "disagree": 0}, "mean_difference": 0.035, "mean_absolute_difference_as_percent_of_the_mean_size": 5.3, "mean_absolute_difference_in_changes_between_members_as_percent_of_their_mean_size": 12.6}}}]}